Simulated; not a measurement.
{"formula": "Ce5Ru3Al2", "space_group": "R3", "property": "Bader charges", "method": {"name": "r²SCAN, with Bader's analysis of the density", "program": "our DFT code", "known_error": "In our tests on over 100 crystals, our DFT code's and VASP's mean charges of an element differed by 0.01 e in the median, and by about 0.3 e at most, in perchlorates, where our DFT code's match a calculation with all the electrons."}, "notes": ["Sites are numbered by element in the order of the structure's list, and are given only where an element's atoms differ by 0.05 e or more.", "A Bader charge is not an oxidation state: in a salt it's usually smaller, and in an alloy it also counts how the atoms share the space.", "Our own script averages the atoms' charges, and gives any maximum of the density on a bond between two like atoms of a non-metal or metalloid to those atoms.", "Electrons between the atoms, as in an electride, count as an atom's unless the density has a maximum there.", "The remaining notes are on the crystal's structure and ground state.", "r²SCAN leaves the 4f electron of trivalent Ce at the Fermi level, which can make an insulator a metal. A partly filled 4f shell has several states in r²SCAN, and a calculation can end in one that is up to 0.1 eV per atom above the lowest.", "r²SCAN can give a metal moments that are too large, or that the real one lacks, and can choose the wrong order."], "structure": {"cell": {"a": 13.872, "c": 8.278}, "sites": [["Ce", "3a", 0, 0, 0], ["Ce", "9b", 0.021, 0.7854, 0.7271], ["Ce", "9b", 0.0682, 0.1869, 0.329], ["Ce", "9b", 0.0999, 0.4156, 0.5863], ["Ru", "9b", 0.1628, 0.4667, 0.2441], ["Ru", "9b", 0.1644, 0.6938, 0.7747], ["Al", "3a", 0, 0, 0.6144], ["Al", "9b", 0.1396, 0.7726, 0.0514]], "relaxed_in": "r²SCAN", "starting_structure": "a calculated one from the Materials Project"}, "values": {"mean_charges_e": {"Ce": 1.02, "Ru": -2.2, "Al": 0.75}, "charges_of_unlike_sites_e": {"Ce1": 0.8, "Ce2": 1.13, "Ce3": 1.02, "Ce4": 1.0, "Ru1": -2.25, "Ru2": -2.16}, "mean_basin_volumes_Å3": {"Ce": 22.9, "Ru": 29.0, "Al": 14.3}}, "ground_state": {"method": "r²SCAN", "program": "our DFT code", "energy_above_hull_meV_per_atom": 28, "magnetic_order": "ferromagnetic"}, "run_times": {"this_property": ["Our DFT code, r²SCAN single point with Bader charges (20 atoms, 6×6×6 k-mesh, spin-polarised): 9.5 min on 16 vCPUs (AMD EPYC)."]}}